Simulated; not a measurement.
{"formula": "CaSiO3", "space_group": "P2_1/c", "property": "point defect", "of": {"defect": "interstitial O"}, "method": {"name": "r²SCAN supercell at one k-point, searched from several starting structures in PBEsol, relaxed in VASP, given its energies by single points in our DFT code, corrected for its size, and set against HSE06's band edges", "program": "VASP 6.6.1 for the supercells' structures, with our DFT code for their energies, our DFT code for the band edges and the permittivity, and pydefect 0.10.1 for the correction", "known_error": "This sort of defect wasn't checked systematically, but donors' levels deeper than 0.1 eV were 0.4 eV from measured ones on average, and anion vacancies' 0.6 eV; formation energies were 0.5 eV off for Schottky and Frenkel pairs, nearly all in halides, and a like calculation of neutral oxygen vacancies was 0.8 eV off. All those tests but the oxygen vacancies' had VASP's energies for the supercells, and not our DFT code's. The cells weren't relaxed again in our DFT code, which would usually change the energies only slightly. A capture's relaxation and emission peak are more sensitive to that."}, "notes": ["Charges from +2 to −2 were calculated, in a supercell of 120 atoms whose images lie 10.2 Å apart. There, at one mean-value k-point, away from Γ, VASP relaxed 17 defect structures with PBEsol, and then, with r²SCAN, the best at each charge that the defect held. A relaxation stops, often at its first step in the second functional, once it is predicted to gain under 4 meV more in the first or 8 meV in the second, and that gain is counted. One that runs out of steps may have up to 50 meV left. The size correction (after Kumagai and Oba) uses a static permittivity of 6.8 to 7.3 by axis.", "The remaining notes are on the crystal's structure and ground state.", "The gap in r²SCAN is typically 20 to 30% too narrow, by our tests."], "values": {"host_band_gap_eV": 6.71, "stable_charges": [2, 1, 0, -1, -2], "transition_levels": [{"charges": "+2/+1", "above_valence_band_eV": 0.45, "below_conduction_band_eV": 6.26}, {"charges": "+1/0", "above_valence_band_eV": 1.29, "below_conduction_band_eV": 5.42}, {"charges": "0/-1", "above_valence_band_eV": 3.18, "below_conduction_band_eV": 3.53}, {"charges": "-1/-2", "above_valence_band_eV": 3.53, "below_conduction_band_eV": 3.18}], "formation_energy_with_fermi_level_at_valence_band_top_eV": {"+2": 0.62, "+1": 1.06, "0": 2.35, "-1": 5.53, "-2": 9.05}, "formation_energy_with_fermi_level_in_mid_gap_eV": 2.17, "growth_for_these_energies": {"favours_the_defect": "most", "chemical_potentials_from_elements_at_0_K_eV": {"O": -1.1}, "in_equilibrium_with": ["O₂ gas at 1000 K and 1 bar"]}, "opposite_growth": {"chemical_potentials_from_elements_at_0_K_eV": {"O": -4.73}, "in_equilibrium_with": ["elemental Si", "solid Ca₈Si₅O₁₈ from the Materials Project"], "adds_to_formation_energy_eV": 3.63}, "unpaired_electrons": {"+2": 0, "+1": 1, "0": 0, "-1": 1, "-2": 0}, "capture_of_a_carrier": {"charge_before": -2, "captures": "hole", "zero_phonon_line_eV": 3.53, "relaxation_energy_eV": null, "mean_phonon_energy_meV": null, "huang_rhys_factor": null, "classical_barrier_to_nonradiative_capture_eV": null, "emission_peak_if_radiative_eV": null, "emission_width_at_300_K_eV": null}}, "structure": {"cell": {"a": 7.075, "b": 7.32, "c": 15.417, "beta": 95.51}, "sites": [["Ca", "4e", 0.0289, 0.1246, 0.2527], ["Ca", "4e", 0.2601, 0.6266, 0.5998], ["Ca", "4e", 0.2632, 0.1218, 0.602], ["Si", "4e", 0.2306, 0.1584, 0.9075], ["Si", "4e", 0.2306, 0.5924, 0.9076], ["Si", "4e", 0.4434, 0.6238, 0.3015], ["O", "4e", 0.0346, 0.6392, 0.8494], ["O", "4e", 0.0358, 0.1124, 0.8479], ["O", "4e", 0.2337, 0.1223, 0.0092], ["O", "4e", 0.2369, 0.6278, 0.0099], ["O", "4e", 0.2725, 0.1242, 0.39], ["O", "4e", 0.2997, 0.6238, 0.2144], ["O", "4e", 0.3299, 0.1253, 0.201], ["O", "4e", 0.4063, 0.6967, 0.8644], ["O", "4e", 0.4076, 0.0556, 0.8642]], "relaxed_in": "r²SCAN", "starting_structure": "a measured one from the Crystallography Open Database"}, "ground_state": {"method": "r²SCAN", "program": "our DFT code", "energy_above_hull_meV_per_atom": 0, "magnetic_order": "none"}, "notes_on_the_results": {"notes": ["Aligned by the mean electrostatic potential, HSE06's valence-band top lies 0.81 eV below r²SCAN's, and its conduction-band bottom 0.30 eV above r²SCAN's, whose gap is 5.60 eV with the supercell's settings. Unless it is said below, a deep level stays put while those edges move, so its depth changes by that edge's shift.", "The formation energies and levels are from single points in our DFT code with r²SCAN, at the same k-point, on the structures that VASP relaxed: the perfect cell's and the defect's at charges of +2, +1, 0, −1 and −2. The elements' energies are our DFT code's too, as the chemical potentials are. The structures, the spins, the orbitals that decide which states count and the relaxation that follows a capture are VASP's. So are r²SCAN's own gap and band edges above, and the energy by which the perfect crystal traps a carrier, which therefore compares only roughly with the energies here.", "At a charge of −2, it has 2 Si at 1.77 Å and 1 Ca at 2.34 Å. At a charge of −1, with one unpaired electron and 73% of the atoms' spin on one O, it has 2 O at 2.24 to 2.71 Å, 3 Ca at 2.31 to 2.44 Å and 1 Si at 2.68 Å, and one O atom has moved 0.8 Å away from it. At a charge of 0, it has 1 O at 1.53 Å. At a charge of +1, with one unpaired electron and 58% of the atoms' spin on one O, it has 1 O at 1.39 Å. At a charge of +2, it has 2 O at 1.49 Å, and 3 O atoms have moved 0.6 to 0.8 Å off their sites.", "From its element at 0 K, whatever else that would form, it costs 1.10 eV less.", "At a charge of −2 the defect can capture a hole from the valence-band top, which frees 3.53 eV. The energy that the atoms then give to phonons is uncertain, since before they move the captured carrier may lie partly in a band, so it isn't given, and nor is what follows from it. Any error in HSE06's gap passes into these energies. The hole is taken from its band's edge, though by this method it first traps itself in this crystal, by 1.19 eV, which would lower the zero-phonon line by as much.", "O₂ is taken as no richer than at 1000 K and 1 bar, and all else is at 0 K. With the Fermi level less than 2.18 eV below the conduction-band bottom its energy is below zero, so it would form until it had pushed the Fermi level back.", "The level (+2/+1) lies inside r²SCAN's own valence band, and would leave the gap if it moved with that edge to HSE06's. By this method, the last hole at a charge of +2 and +1 is bound hardly more deeply, if at all, than one that traps itself in the perfect crystal, which gains 1.19 eV with its self-interaction avoided. So it may belong or pass to the host, and those charges may not be stable. Each charge's spin was chosen at a k-point that splits degenerate levels, and in PBEsol unless another came close there, so a higher one may be the true one. Only its likeliest places were calculated, so a lower one may have been missed. Only the nearest neighbours are listed, so longer bonds may be left out. HSE06 often makes so wide a gap too narrow, by a few tenths of an eV or, in the widest, by over 2 eV, so levels may lie further from one edge or both than is given, and one just inside the true gap may be missed. The edges' error also passes into the formation energies of charged states, and of those with a shallow or localised carrier."]}, "run_times": {"this_property": ["Our DFT code, r²SCAN single point (60 atoms, 18 k-points): 12 s on 16 vCPUs (AMD EPYC).", "Our DFT code, r²SCAN single point, 6 runs (1 k-point): from 67 s (120 atoms) to 2.8 min (121 atoms, charged cell) on 4 vCPUs (Intel Xeon), summing to 11 min.", "Our DFT code, HSE06 single point with band energies (60 atoms, 8 k-points, bands at 1 k-point): 2.9 min on 32 vCPUs (AMD EPYC).", "Our DFT code, r²SCAN single point with band energies (60 atoms, 24 k-points, bands at 4 k-points): 21 s on 16 vCPUs (AMD EPYC).", "Our DFT code, r²SCAN DFPT Γ-point phonons, permittivity and Born charges with their ground state (60 atoms, 18 k-points, further k-points of its own for the field's response): 5.3 min on 16 vCPUs (AMD EPYC).", "pydefect, finite-size charge corrections, 20 runs: 2 to 5 s each on 4 vCPUs, summing to 59 s.", "Its runs, timed or not, include those on the perfect crystal, and any on an element, but not those behind its hull of competing phases."]}}